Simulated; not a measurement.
{"material": "amorphous SiO₂/largely crystalline HfO₂ with an oxide layer of 50% Sc and 50% V", "family": "dipole layers between amorphous silica and largely crystalline hafnia", "design": {"dopant": "Sc", "codopant": "V", "share": 50}, "added_cations_1e14_per_cm2": {"Sc": 3.63, "V": 3.63}, "method": "Learned potentials made this structure. NEP89 quenched the two films, and PET-MAD relaxed them, and then, with every mass set to 25 u, melted the middle of the stack at 5000 K, held it at 3200 K for 4.5 ps, cooled it to 1400 K in 9 ps and then to 100 K, and relaxed it. r²SCAN at 500 eV (PAW, Γ point, dipole correction) then relaxed it for up to 12 steps, towards 0.12 eV/Å. Atoms tagged 0 stayed where the potentials put them, and those tagged 2 moved as one body. The undoped stacks' and crystalline oxides' values were calculated beforehand in the DFT code, with the same PAW files. A threshold shift is the vacuum step of a blank, which is the same stack with a layer of HfO₂, less this stack's.", "check_against_measurements": "This method missed its check: for six elements, differences between mean shifts were 0.32 V off, where 0.25 was allowed and predicting no change gives 0.44. That supports a large change's direction, and not its size. The other quantities are unchecked. Measured with Sc alone, in other stacks: −0.05 V for a whole film of its oxide, with fixed charge taken out (Adachi et al., ECS Transactions 11(4), 157, 2007). No measured shift was compared for V.", "limits": "There is no silicon channel, gate metal or fixed charge, and the layer was put at the interface by hand. The potentials have no explicit long-range electrostatics. PET-MAD's energies favour large dipoles more than r²SCAN's do, so it probably exaggerates differences between layers. The slab's free faces can set its gap. The melt's height is fixed by an assumed volume for each oxide, which the added thickness mostly repeats.", "note": "This is one small glass. Its step scatters from glass to glass by 0.6 to 1.2 V, depending on the layer, so only the mean of many is a prediction. A state's shares are as the DFT code divides it among the atoms, and another division would give other shares.", "zero_of_the_shifts": "The blank only adds HfO₂ to HfO₂, which should shift nothing, yet its vacuum step lies 0.26 ± 0.05 V from that of the stack with no layer, for an unknown cause. So the zero of these shifts is unsure by about that much, and those from the blank were mostly more negative than the measured ones. This layer's mean shift is negative from the blank and positive from the stack with no layer, so the calculation doesn't show which way it moves a threshold.", "threshold_shift_of_all_cells_V": {"mean": -0.174, "standard_error": 0.071, "cells": 126, "mean_from_the_stack_with_no_layer": 0.092}, "r2SCAN": {"vacuum_step_hafnia_less_silica_eV": -0.576, "slab_gap_eV": 1.875, "highest_filled_state_shares": {"O": 0.95, "Si": 0.0, "Hf": 0.05, "Sc": 0.0, "V": 0.0}, "lowest_empty_state_shares": {"O": 0.26, "Si": 0.01, "Hf": 0.02, "Sc": 0.0, "V": 0.71}, "threshold_shift_V": -1.265, "largest_force_left_eV_per_angstrom": 0.058, "dopants": {"Sc": {"effective_coordination_number": 5.02, "oxygen_bond_angstrom": 2.08, "share_of_its_oxygens_on_Si": 0.25, "share_of_its_oxygens_on_Hf": 0.6}, "V": {"effective_coordination_number": 4.6, "oxygen_bond_angstrom": 1.785, "share_of_its_oxygens_on_Si": 0.3, "share_of_its_oxygens_on_Hf": 0.55}}, "Si_O_Si_bridges": 41, "oxygens_on_one_Si": 14, "O_O_bonds": 0}, "structure_from_the_learned_potentials": {"cell_angstrom": [10.5, 10.5, 30.0], "elements": "O Si O Si O O Si Si O Si O Si O O O O Si O O O O Si Si O O O Si O O O O O Si O O O O Si O O O O Si O O Si Si Si O O O Si O O Si O O O O O O Si Si O O O O O Si Si Si Si O Hf O O Hf O O O Hf Hf O O O Hf O Hf O Hf O O Hf O O O O Hf O O O O O Hf Hf O O Hf Hf O O Hf Hf O Hf O O Hf O O O O O O O O Hf O Hf O Hf O O O O O O Hf O O O Hf Hf Hf O O O Sc O Sc O O O O O Sc O O V V V Sc O V O O O O", "tags": "001110000111110001010111100110010101011101101011111100110110000000000011112222222112121111212222121111112121222222222121111222211122121211112111111111111111111111111111", "positions_angstrom": [[10.264, 2.8, 5.68], [2.263, 7.018, 7.224], [6.056, 5.678, 12.427], [7.164, 0.103, 12.418], [3.927, 6.616, 11.026], [3.798, 2.827, 8.469], [10.419, 5.594, 7.719], [8.931, 3.667, 6.188], [3.517, 6.931, 6.221], [7.866, 4.14, 15.671], [6.777, 1.984, 9.816], [3.874, 2.721, 10.064], [7.761, 4.056, 11.415], [4.431, 1.225, 10.37], [2.628, 7.058, 8.804], [5.298, 7.05, 8.045], [6.586, 6.3, 8.637], [8.47, 9.752, 12.764], [7.691, 7.498, 8.702], [8.628, 6.464, 10.875], [1.378, 5.684, 7.041], [10.111, 9.936, 12.915], [5.196, 0.463, 14.826], [9.26, 2.387, 10.168], [0.374, 10.386, 11.499], [4.754, 1.205, 6.527], [3.985, 2.627, 6.864], [6.508, 10.14, 10.996], [0.77, 3.412, 12.825], [5.816, 10.239, 8.498], [1.142, 0.468, 6.31], [4.6, 9.717, 15.642], [9.658, 3.0, 8.75], [4.137, 1.692, 14.568], [2.437, 2.69, 6.316], [2.42, 2.947, 10.768], [10.167, 6.987, 8.496], [7.794, 5.567, 11.991], [4.734, 3.954, 10.688], [5.957, 10.497, 13.483], [7.506, 3.908, 5.402], [1.698, 8.304, 10.773], [5.875, 0.615, 9.875], [3.308, 9.922, 7.62], [3.324, 4.566, 12.84], [5.055, 7.336, 6.457], [0.608, 9.406, 10.218], [9.024, 7.402, 9.606], [6.268, 5.814, 10.084], [7.678, 1.643, 12.261], [9.598, 8.803, 10.102], [5.079, 5.481, 11.098], [1.452, 8.335, 6.716], [1.031, 9.946, 8.716], [2.441, 6.926, 10.394], [3.464, 4.277, 15.585], [5.306, 8.948, 6.234], [1.569, 5.649, 10.981], [8.543, 5.854, 13.35], [5.923, 6.235, 5.592], [10.247, 4.506, 8.902], [1.723, 9.815, 7.294], [6.281, 4.722, 6.163], [6.855, 5.044, 7.652], [4.933, 3.802, 6.235], [8.547, 2.899, 7.571], [9.44, 5.187, 6.498], [0.447, 2.175, 8.164], [0.943, 2.064, 6.595], [4.836, 10.209, 7.192], [3.447, 2.61, 15.764], [7.84, 2.54, 10.934], [9.637, 8.056, 18.778], [0.277, 2.492, 14.523], [0.611, 6.381, 24.535], [0.606, 8.823, 24.596], [9.36, 2.435, 24.173], [2.356, 6.43, 22.576], [4.106, 6.38, 24.533], [2.358, 1.182, 22.592], [2.357, 7.676, 24.165], [1.825, 5.545, 16.194], [2.814, 7.246, 16.386], [9.357, 9.155, 22.783], [2.438, 8.128, 19.013], [5.86, 2.435, 24.174], [4.165, 2.527, 20.755], [5.903, 1.232, 20.473], [0.977, 5.56, 14.461], [2.324, 6.637, 20.434], [5.854, 6.434, 22.575], [5.39, 6.668, 15.355], [0.61, 5.017, 23.058], [2.358, 3.9, 22.776], [7.608, 8.823, 24.598], [0.608, 3.579, 24.592], [9.615, 0.081, 19.01], [9.357, 7.678, 24.166], [5.807, 5.234, 18.955], [4.084, 10.496, 21.011], [7.556, 2.546, 20.732], [8.28, 5.644, 16.12], [0.636, 7.828, 20.8], [0.717, 9.264, 19.424], [4.108, 10.269, 23.074], [0.69, 0.029, 20.99], [9.36, 6.43, 22.579], [0.732, 3.973, 19.135], [7.609, 10.271, 23.076], [5.859, 3.905, 22.779], [7.609, 1.137, 24.551], [2.358, 2.432, 24.174], [0.608, 10.269, 23.075], [9.362, 3.901, 22.774], [7.611, 5.017, 23.055], [0.611, 1.136, 24.551], [4.106, 8.821, 24.594], [9.368, 1.493, 20.46], [4.109, 1.135, 24.55], [2.404, 2.822, 18.946], [4.064, 5.302, 20.903], [4.117, 7.949, 20.843], [0.601, 4.428, 17.203], [5.859, 9.159, 22.786], [7.611, 3.58, 24.589], [5.858, 1.186, 22.592], [5.857, 7.677, 24.165], [0.651, 2.503, 20.7], [5.825, 6.713, 20.356], [7.562, 5.322, 20.923], [4.108, 5.016, 23.057], [2.357, 9.155, 22.783], [4.975, 7.844, 18.564], [9.359, 1.182, 22.593], [7.386, 3.417, 17.13], [7.606, 6.382, 24.529], [5.343, 10.197, 19.036], [2.394, 1.442, 20.506], [0.616, 5.303, 20.714], [2.54, 5.345, 18.828], [4.107, 3.578, 24.59], [7.569, 4.049, 19.327], [4.594, 7.927, 16.551], [4.103, 3.972, 19.314], [0.078, 8.515, 13.476], [1.864, 2.26, 15.686], [5.831, 2.736, 18.967], [10.002, 6.833, 14.297], [6.369, 1.162, 15.751], [7.922, 9.385, 18.973], [9.095, 3.254, 15.126], [4.415, 2.369, 17.059], [7.695, 8.06, 17.209], [7.6, 0.02, 20.845], [2.521, 10.452, 19.1], [5.041, 5.118, 14.334], [8.875, 5.67, 18.699], [10.373, 0.708, 13.909], [8.906, 6.887, 17.319], [1.992, 4.201, 11.937], [3.952, 9.228, 19.571], [9.294, 6.765, 20.472], [7.451, 7.846, 20.23], [6.34, 1.963, 17.286], [9.369, 3.075, 19.075], [6.541, 4.024, 14.783], [7.26, 0.89, 18.145], [10.319, 7.164, 16.368]]}, "structure_after_r2SCAN": {"cell_angstrom": [10.5, 10.5, 30.0], "elements": "O Si O Si O O Si Si O Si O Si O O O O Si O O O O Si Si O O O Si O O O O O Si O O O O Si O O O O Si O O Si Si Si O O O Si O O Si O O O O O O Si Si O O O O O Si Si Si Si O Hf O O Hf O O O Hf Hf O O O Hf O Hf O Hf O O Hf O O O O Hf O O O O O Hf Hf O O Hf Hf O O Hf Hf O Hf O O Hf O O O O O O O O Hf O Hf O Hf O O O O O O Hf O O O Hf Hf Hf O O O Sc O Sc O O O O O Sc O O V V V Sc O V O O O O", "tags": "001110000111110001010111100110010101011101101011111100110110000000000011112222222112121111212222121111112121222222222121111222211122121211112111111111111111111111111111", "positions_angstrom": [[10.264, 2.8, 5.68], [2.263, 7.018, 7.224], [6.101, 5.68, 12.425], [7.217, 0.098, 12.402], [3.955, 6.61, 11.011], [3.798, 2.827, 8.469], [10.419, 5.594, 7.719], [8.931, 3.667, 6.188], [3.517, 6.931, 6.221], [7.947, 4.136, 15.65], [6.799, 1.975, 9.8], [3.908, 2.72, 10.067], [7.784, 4.064, 11.37], [4.458, 1.221, 10.373], [2.628, 7.058, 8.804], [5.298, 7.05, 8.045], [6.586, 6.3, 8.637], [8.529, 9.766, 12.759], [7.691, 7.498, 8.702], [8.638, 6.477, 10.87], [1.378, 5.684, 7.041], [10.168, 9.909, 12.947], [5.284, 0.458, 14.814], [9.28, 2.374, 10.166], [0.423, 10.354, 11.526], [4.754, 1.205, 6.527], [3.985, 2.627, 6.864], [6.559, 10.132, 10.981], [0.847, 3.398, 12.875], [5.816, 10.239, 8.498], [1.142, 0.468, 6.31], [4.743, 9.706, 15.656], [9.658, 3.0, 8.75], [4.206, 1.666, 14.542], [2.437, 2.69, 6.316], [2.463, 2.968, 10.787], [10.167, 6.987, 8.496], [7.833, 5.559, 11.987], [4.79, 3.937, 10.687], [6.017, 10.475, 13.466], [7.506, 3.908, 5.402], [1.72, 8.294, 10.773], [5.9, 0.608, 9.877], [3.308, 9.922, 7.62], [3.395, 4.588, 12.816], [5.055, 7.336, 6.457], [0.627, 9.397, 10.224], [9.027, 7.413, 9.602], [6.268, 5.819, 10.08], [7.693, 1.649, 12.246], [9.611, 8.81, 10.096], [5.104, 5.47, 11.112], [1.452, 8.335, 6.716], [1.031, 9.946, 8.716], [2.465, 6.918, 10.397], [3.556, 4.254, 15.578], [5.306, 8.948, 6.234], [1.595, 5.643, 10.993], [8.618, 5.799, 13.33], [5.923, 6.235, 5.592], [10.247, 4.506, 8.902], [1.723, 9.815, 7.294], [6.281, 4.722, 6.163], [6.855, 5.044, 7.652], [4.933, 3.802, 6.235], [8.547, 2.899, 7.571], [9.44, 5.187, 6.498], [0.447, 2.175, 8.164], [0.943, 2.064, 6.595], [4.836, 10.209, 7.192], [3.534, 2.589, 15.742], [7.855, 2.54, 10.919], [9.664, 8.009, 18.768], [0.351, 2.455, 14.568], [0.645, 6.325, 24.508], [0.64, 8.766, 24.57], [9.395, 2.378, 24.147], [2.391, 6.374, 22.55], [4.141, 6.323, 24.507], [2.392, 1.126, 22.566], [2.391, 7.62, 24.139], [1.934, 5.528, 16.242], [2.999, 7.206, 16.369], [9.392, 9.099, 22.757], [2.493, 8.071, 19.001], [5.894, 2.378, 24.148], [4.21, 2.478, 20.721], [5.942, 1.18, 20.452], [1.074, 5.57, 14.514], [2.361, 6.578, 20.406], [5.889, 6.378, 22.549], [5.578, 6.664, 15.356], [0.644, 4.961, 23.032], [2.392, 3.844, 22.75], [7.643, 8.766, 24.572], [0.643, 3.523, 24.566], [9.654, 0.028, 18.986], [9.392, 7.622, 24.14], [5.857, 5.169, 18.941], [4.12, 10.441, 20.987], [7.593, 2.489, 20.71], [8.423, 5.637, 16.056], [0.674, 7.776, 20.767], [0.761, 9.215, 19.405], [4.142, 10.213, 23.048], [0.727, -0.022, 20.96], [9.395, 6.374, 22.553], [0.774, 3.912, 19.102], [7.644, 10.214, 23.05], [5.894, 3.849, 22.753], [7.644, 1.081, 24.525], [2.393, 2.376, 24.148], [0.642, 10.213, 23.049], [9.396, 3.844, 22.748], [7.646, 4.96, 23.029], [0.646, 1.079, 24.524], [4.14, 8.765, 24.568], [9.408, 1.438, 20.437], [4.144, 1.079, 24.523], [2.45, 2.767, 18.924], [4.091, 5.253, 20.862], [4.157, 7.909, 20.832], [0.656, 4.376, 17.169], [5.894, 9.103, 22.76], [7.646, 3.523, 24.563], [5.893, 1.13, 22.566], [5.892, 7.621, 24.139], [0.691, 2.45, 20.669], [5.868, 6.66, 20.333], [7.614, 5.276, 20.897], [4.142, 4.96, 23.031], [2.391, 9.099, 22.757], [5.067, 7.788, 18.58], [9.393, 1.125, 22.567], [7.457, 3.423, 17.113], [7.641, 6.326, 24.503], [5.354, 10.177, 18.999], [2.431, 1.393, 20.482], [0.663, 5.248, 20.675], [2.586, 5.307, 18.767], [4.142, 3.522, 24.564], [7.622, 3.996, 19.315], [4.762, 7.912, 16.552], [4.151, 3.914, 19.282], [0.085, 8.478, 13.527], [1.956, 2.232, 15.699], [5.889, 2.673, 18.941], [10.039, 6.772, 14.362], [6.454, 1.198, 15.709], [7.947, 9.34, 18.954], [9.163, 3.224, 15.118], [4.5, 2.347, 17.035], [7.72, 8.011, 17.199], [7.628, -0.038, 20.803], [2.571, 10.402, 19.076], [5.127, 5.131, 14.353], [8.91, 5.631, 18.666], [10.454, 0.68, 13.936], [8.976, 6.874, 17.33], [2.034, 4.209, 11.963], [3.997, 9.179, 19.563], [9.324, 6.717, 20.462], [7.495, 7.793, 20.218], [6.415, 1.953, 17.265], [9.411, 3.016, 19.052], [6.626, 4.021, 14.753], [7.324, 0.844, 18.092], [10.407, 7.181, 16.414]]}, "run_times": ["melt and quench of 2 cells with the learned potential PET-MAD, 64 runs (168 atoms): 1,994 to 5,073 s each on 4 vCPUs (AMD EPYC, Intel Xeon).", "r²SCAN relaxation, 128 runs (168 atoms): 128 to 999 s each on 16 vCPUs (AMD EPYC, Intel Xeon).", "HSE06 single point, 4 runs (168 atoms): 721 to 1,553 s each on 16 vCPUs (AMD EPYC, Intel Xeon)."]}